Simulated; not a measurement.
{"step": "CHNH* → CH* + NH*", "face": "Ni(111)", "about": "Part of a network of reactions for the thermal atomic layer deposition of Ni on itself. The slab was cut from the crystal at rev-vdW-DF2's lattice (a = 3.497 Å), and is 6.1 Å thick, with its lowest 50% of atoms held. It's a magnet in rev-vdW-DF2, with up to 0.7 μB on an atom, and the learned potentials that proposed its structures take no spin. In rev-vdW-DF2's tests of this slab with Cl, CO and an adatom, a finer k-mesh than the energies' moved an energy of adsorption by up to 0.01 eV (0.8%), a wider cell (where the site was the same) by 0.007 eV (0.4%), and more held layers by 0.01 eV (0.6%), where the percentages are of those energies' mean size. r²SCAN+rVV10 makes the clean slab a stronger magnet than rev-vdW-DF2 does (0.81 μB an atom against 0.65), and can stand apart on it: counted from CH₄ and H₂, it puts a C atom 0.48 eV higher, against at most 0.13 on the pure metals without spin.", "method": "Plane-wave PAW DFT in our DFT code. rev-vdW-DF2 made the structures and vibrations, from starts that learned potentials proposed, and r²SCAN+rVV10, optB88-vdW and RPBE are single points on those structures. optB88-vdW is close kin to rev-vdW-DF2, so their agreement shows little, and RPBE has no dispersion, so it binds large fragments too weakly. A star marks what is adsorbed. Each fragment is alone in its cell on a clean face, where a film that grows is crowded and rough. Energies are electronic, with no zero-point energy unless they say so. The slab is Ni64, with its lowest 32 atoms held, in a cell of 0.85 nm² by 22.5 Å, with a dipole correction. Its k-mesh is 2×2 shifted for structures and 3×3 shifted for energies, which are extrapolated from a Gaussian smearing of 0.2 eV. Each energy had a search for lower electronic states. rev-vdW-DF2's also tested for a magnet, and the other methods have spin only where it found one. Wavenumbers are with the slab held still, so by the reduced mass the stretch of a bond to one of its atoms is too low, by up to about half where that atom is much the lighter. Reactants and products are each at their lowest found, and apart, from runs that aren't among those timed here. Atoms count as bonded within 1.22 times the sum of their covalent radii plus 0.1 Å, and hollows of different stacking aren't told apart.", "search": "The learned potential PET-MAD began 18 scans and 40 guesses with the bonds half made, and refined the lowest, which it also tried at 24 other places. Another learned potential climbed from 32 copies of the lowest tops. DFT tried 4 of the lowest paths, and a lower one may exist. Moves between sites and conformers are taken to be faster than the step. One calculator jumped between all these structures, which is the likely cause of any warning on its trajectory's energy.", "known_errors": ["Against 15 barriers of small molecules on Ru, Rh, Ir and NiAl, derived from measurements (three are those of functionals that match molecular beams, one of them RPBE), the mean absolute error was 0.41 eV (46% of the mean size) in rev-vdW-DF2, 0.50 (55%) in r²SCAN+rVV10, 0.35 (39%) in optB88-vdW and 0.16 (18%) in RPBE. On average rev-vdW-DF2 put the 7 from the gas 0.56 eV (77%) too low, the 5 splittings on the surface 0.29 eV (31%) too low and the 3 recombinations 0.28 eV (22%) too high. In rev-vdW-DF2, 29 differences between them of over 0.2 eV (0.87 on average) were 58% off, and 86% had the right sign. So rev-vdW-DF2 missed our pass mark (0.2 eV and 25%, with differences under 50% off and 85% right in sign). RPBE met it. Trends between faces are barely tested. No measured case had a halogen, a precursor or a large ligand, or was on Mo or a silicide.", "A random 162 steps were searched again on PET-MAD alone, about three times as hard and from another seed. In rev-vdW-DF2 its top was over 0.1 eV lower (about 14% of a typical barrier) in 24, and that much higher in 11. Only 10 of the lower ones were converged saddles that lead to the products, and those were at most 0.5 eV lower.", "As a test of the program alone, VASP made r²SCAN+rVV10 single points on the same structures for 1099 steps of smaller fragments without spin. Its barriers differed from our DFT code's by a mean 0.004 eV (0.6% of their mean size), and by at most 0.03."], "outcome": "The top is a saddle that was converged on DFT's forces, with a negative curvature along its mode. DFT relaxations from its two sides gave the structures before and after it. Those could stop at 0.05 eV/Å, so either may be a shelf and no true minimum.", "top_above_the_reactants_eV": {"rev-vdW-DF2": 0.83, "r²SCAN+rVV10": 0.9, "optB88-vdW": 0.85, "RPBE": 0.93, "range": "0.10 eV, 11% of their mean size (0.07 eV without RPBE)"}, "reaction_energy_eV": {"rev-vdW-DF2": -0.47, "r²SCAN+rVV10": -0.35, "optB88-vdW": -0.46, "RPBE": -0.42, "range": "0.12 eV, 28% of their mean size (0.12 eV without RPBE)", "signs": "agree"}, "rates": {"about": "By transition-state theory, at kT/h over the highest in free energy of the top and the two sides, with no tunnelling, diffusion or count of equivalent paths. Where two fragments meet, a constant is per site, and is to be multiplied by both coverages. The adsorbate's atoms vibrate harmonically on a rigid slab, with imaginary modes and those under 50 cm⁻¹ raised to that, which understates the entropy of what is loosely bound.", "°C": [200, 300, 400], "forward": {"rev-vdW-DF2_zero_point_change_to_the_top_eV": -0.07, "rev-vdW-DF2_prefactor_over_the_top_at_300_°C_per_s": "5.9e+12", "log10_rate_constant_per_s": {"rev-vdW-DF2": [4.7, 6.1, 7.2], "r²SCAN+rVV10": [4.0, 5.5, 6.7], "optB88-vdW": [4.4, 5.9, 7.0], "RPBE": [3.6, 5.3, 6.4], "range": [1.1, 0.8, 0.8], "range_without_RPBE": [0.7, 0.6, 0.5]}}, "backward": {"rev-vdW-DF2_zero_point_change_to_the_top_eV": -0.01, "rev-vdW-DF2_prefactor_over_the_top_at_300_°C_per_s": "1.2e+13", "log10_rate_constant_per_s": {"rev-vdW-DF2": [-0.6, 1.8, 3.5], "r²SCAN+rVV10": [-0.1, 2.2, 3.9], "optB88-vdW": [-0.8, 1.6, 3.3], "RPBE": [-1.2, 1.3, 3.1], "range": [1.1, 0.9, 0.8], "range_without_RPBE": [0.7, 0.6, 0.6]}}}, "in_rev-vdW-DF2": {"apart": {"CHNH*": "C to 2 Ni; N to 2 Ni", "CH*": "C to 3 Ni", "NH*": "N to 3 Ni"}, "along_the_path": {"before": {"eV_against_the_top_on_the_structures_mesh": -0.82, "parting_C1–N3_Å": 1.35, "bonded": "C to 2 Ni; N to 2 Ni"}, "top": {"eV_against_the_top_on_the_structures_mesh": 0.0, "parting_C1–N3_Å": 1.82, "bonded": "C to 3 Ni; N to 3 Ni"}, "after": {"eV_against_the_top_on_the_structures_mesh": -1.09, "parting_C1–N3_Å": 2.83, "bonded": "C to 3 Ni; N to 3 Ni"}}, "at_the_top": {"bonds_to_the_slab_Å": {"C1–Ni(s)": [1.83, 1.87, 2.09], "N3–Ni(s)": [1.85, 1.89, 2.04]}, "own_bonds_Å": {"C1–H2": 1.1, "C1–N3": 1.82, "N3–H4": 1.03}, "bader_charge_e": -0.79, "bader_charges_e": {"C1": -0.31, "H2": 0.08, "N3": -0.95, "H4": 0.39}, "work_function_eV": {"clean": 5.33, "with_it": 4.72}, "d_band_centre_of_the_bonded_atoms_when_clean_eV": -1.46, "moment_of_the_cell_μB": {"clean": 41.45, "with_it": 39.76}, "largest_move_of_a_slab_atom_Å": 0.22, "wavenumbers_cm-1": "559i 175 416 464 514 571 678 695 884 970 3003 3365", "structure_Å": "C1 0.00 0.00 1.25; H2 0.21 0.04 2.33; N3 -1.82 0.06 1.25; H4 -2.05 0.20 2.24; Ni(s) 0.37 -1.33 0.05; Ni(s) -0.86 1.08 -0.01; Ni(s) 1.55 0.83 0.12; Ni(s) -2.10 -1.35 0.09; Ni(s) -3.31 0.85 0.10"}}, "run_times": ["a search for a fragment's poses with the learned potential PET-MAD (68 atoms): 156 s on 16 vCPUs (Intel Xeon).", "a search for a step's saddles with the learned potential PET-MAD (68 atoms): 268 s on 16 vCPUs (AMD EPYC).", "rev-vdW-DF2 search for a saddle and its ends in our DFT code, with the learned potential PET-MAD choosing the steps, 2 runs (68 atoms): 640 to 864 s each on 16 vCPUs (AMD EPYC, Intel Xeon).", "rev-vdW-DF2 relaxation of a slab in our DFT code (64 atoms): 78 s on 16 vCPUs (AMD EPYC).", "rev-vdW-DF2 single point on a slab in our DFT code, with a search for lower electronic states, 3 runs (64 to 68 atoms): 145 to 168 s each on 16 vCPUs (AMD EPYC, Intel Xeon).", "r²SCAN+rVV10 single point on a slab in our DFT code, with a search for lower electronic states, 2 runs (64 to 68 atoms): 448 to 550 s each on 16 vCPUs (AMD EPYC, Intel Xeon).", "optB88-vdW single point on a slab in our DFT code, with a search for lower electronic states, 2 runs (64 to 68 atoms): 158 to 263 s each on 16 vCPUs (AMD EPYC).", "RPBE single point on a slab in our DFT code, with a search for lower electronic states, 2 runs (64 to 68 atoms): 316 to 349 s each on 16 vCPUs (Intel Xeon).", "searches for saddles and their ends with a learned potential, and not DFT (68 atoms): 12 s on one shared H100.", "rev-vdW-DF2 force constants of an adsorbate by finite differences in our DFT code (68 atoms): 1,384 s on 16 vCPUs (Intel Xeon)."]}